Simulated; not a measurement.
{"formula": "Ta3Se4", "space_group": "C2/m", "property": "band gap", "method": {"name": "HSE06, without phonons or spin–orbit coupling", "program": "dft", "known_error": "In our tests HSE06 left no gap in two magnets that are measured to have one of about 1 eV or more."}, "notes": ["The calculation keeps the crystal's symmetry, so it could miss a gap that needs orbitals or charges to order, or atoms to pair.", "Spin–orbit coupling, which is left out, can open a gap in a partly filled 4d or 5d shell.", "An atomic sphere holds only a third to three quarters of a 4d or 5d ion's spin.", "The remaining notes are on the crystal's structure and ground state.", "The magnetic orders were compared without spin–orbit coupling, which is strong on Ta, and can change which is lowest."], "caution": "The crystal's structure or ground state is in some doubt; see the notes after the results.", "structure": {"cell": {"a": 14.132, "b": 3.401, "c": 6.351, "beta": 114.28}, "sites": [["Ta", "2a", 0, 0, 0], ["Ta", "4i", 0.2563, 0, 0.3282], ["Se", "4i", 0.1018, 0, 0.4455], ["Se", "4i", 0.3615, 0, 0.0271]], "relaxed_in": "r²SCAN", "starting_structure": "a guess, made by putting other elements into another crystal's structure, and relaxing or resizing it with learned potentials"}, "values": {"band_gap_eV": 0.0, "sizes_of_the_largest_moments_within_atomic_spheres_μB": {"Ta": 0.74}}, "ground_state": {"method": "r²SCAN", "program": "dft", "energy_above_hull_meV_per_atom": 75, "band_gap_eV": 0.0, "band_gap_with_spin_orbit_eV": 0.0, "magnetic_order": "antiferromagnetic"}, "notes_on_the_results": {"notes": ["The remaining notes are on the crystal's structure and ground state.", "The crystal lies 75 meV per atom above another structure of this formula, one built by analogy with a form of Nb₃Se₄, in space group P6_3/m.", "Only some starts reach its moments, and DFT often gives such a metal moments that the real one lacks, so this one's may not be real."]}, "run_times": {"this_property": ["HSE06 single point with band energies, 2 runs (14 atoms, 64 k-points, bands at 9 k-points, spin-polarised): 69 to 90 s each on 32 vCPUs (AMD EPYC).", "PBEsol+U single point, 7 runs (14 atoms, 12 k-points, spin-polarised): 8 to 18 s each on 4 vCPUs (AMD EPYC), summing to 78 s.", "PBEsol+U search for the lowest filling of the orbitals (14 atoms, 12 k-points, spin-polarised, light settings): 96 s on 4 vCPUs (AMD EPYC).", "Together these used 96 vCPU-minutes."]}}